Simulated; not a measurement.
{"formula": "Rb5Ce2F12", "space_group": "C2/m", "property": "plasma frequency and Fermi velocity", "method": {"name": "r²SCAN+U (U = 1 eV on Ce)", "program": "The DFT code and BoltzTraP2 26.3.1", "known_error": "In our tests on 28 metals, its plasma frequencies missed the measured ones by 13% in the median and were mostly too high, most of all in the magnets Fe and FeSn, at 1.7 and 2.6 times the measured."}, "notes": ["BoltzTraP2 interpolated the bands from 468 irreducible k-points. The sums over the Fermi surface are at 300 K, without spin–orbit coupling. The plasma frequency is Drude's, unscreened. All electrons are taken to have one mean free path λ, which isn't calculated. Correlations that make electrons heavier are left out.", "These figures depend on the U, and this method can leave a real Mott insulator metallic.", "These are the figures of the magnetic order that is given, and can change much with that order.", "Where Ce's 4f states lie at the Fermi level, their correlation can make the real velocity and plasma frequency far lower.", "The remaining notes are on the crystal's structure and ground state.", "r²SCAN+U can choose the wrong magnetic order, or give one to a crystal that really has none."], "caution": "Some of these results are doubtful; see the notes after them.", "structure": {"cell": {"a": 13.808, "b": 8.233, "c": 6.838, "beta": 98.36}, "sites": [["Rb", "2a", 0, 0, 0], ["Rb", "4i", 0.2418, 0, 0.489], ["Rb", "4i", 0.3618, 0, 0.9848], ["Ce", "4h", 0, 0.2516, 0.5], ["F", "4i", 0.067, 0, 0.6432], ["F", "4i", 0.4694, 0, 0.67], ["F", "8j", 0.1023, 0.2052, 0.2739], ["F", "8j", 0.1418, 0.3001, 0.7011]], "relaxed_in": "r²SCAN+U (U = 1 eV on Ce)", "starting_structure": "a calculated one from the Alexandria database"}, "values": {"plasma_frequency_eV": 0.06, "rms_fermi_velocity_1e5_m_per_s": 0.06, "resistivity_times_mean_free_path_1e-16_ohm_m2": 802, "lowest_plasma_frequency_eV": 0.0, "highest_plasma_frequency_eV": 0.11, "resistivity_times_mean_free_path_along_best_axis_1e-16_ohm_m2": 269, "resistivity_times_mean_free_path_along_worst_axis_1e-16_ohm_m2": null, "spin_polarisation_of_current_percent": 100}, "ground_state": {"method": "r²SCAN+U", "program": "dft", "energy_above_hull_meV_per_atom": 25, "magnetic_order": "ferromagnetic", "kind_of_order_is_decided_in_this_method": false}, "notes_on_the_results": {"notes": ["The plasma frequency is 0.11 eV along b and 0.00 across that direction, with a root mean square of 0.06.", "The resistivity times λ is 269 × 10⁻¹⁶ Ω m² along b, 56000 at 8° from c and 92000 at 8° from the normal to the bc plane, with a harmonic mean of 802. A product of over 999 isn't given as a value, since it is only rough, and the k-mesh's noise can make it far too low.", "The mean plasma frequency is 0.06 eV for the majority spin and 0.00 eV for the minority spin, which add in squares. In these sums the two spins have 0.89 and 0.00 states per eV and atom. With one relaxation time, the current's spin polarisation is 100%, in favour of the majority spin.", "A plasma frequency under 0.2 eV may be mostly the k-mesh's noise.", "The remaining notes are on the crystal's structure and ground state.", "The magnetic order is undecided, since the lowest states are too close to rank with confidence.", "The crystal comes out as a metal with its U, which suits insulators: a U favours moments, and an order of charges or orbitals that would open a gap can be missed."]}, "run_times": {"this_property": ["r²SCAN+U single point with band energies, 5 runs (19 atoms, 240 k-points, spin-polarised): from 86 s (bands at 165 k-points) to 4.5 min (bands at 468 k-points) on 16 vCPUs, summing to 14 min.", "BoltzTraP2, band interpolation and Boltzmann transport, 3 runs (19 atoms, 2 bands): from 2 s (67 irreducible k-points) to 2 s (468 irreducible k-points) on 4 vCPUs (Intel Xeon), summing to 6 s.", "Together these used 3.7 vCPU-hours."]}}